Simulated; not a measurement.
{"formula": "Ca3Au2Zn2P4", "space_group": "P-3m1", "property": "Bader charges", "method": {"name": "r²SCAN, with Bader's analysis of the density", "program": "our DFT code", "known_error": "In our tests on over 100 crystals, our DFT code's and VASP's mean charges of an element differed by 0.01 e in the median, and by about 0.3 e at most, in perchlorates, where our DFT code's match a calculation with all the electrons."}, "notes": ["Sites are numbered by element in the order of the structure's list, and are given only where an element's atoms differ by 0.05 e or more.", "A Bader charge is not an oxidation state: in a salt it's usually smaller, and in an alloy it also counts how the atoms share the space.", "Our own script averages the atoms' charges, and gives any maximum of the density on a bond between two like atoms of a non-metal or metalloid to those atoms.", "Electrons between the atoms, as in an electride, count as an atom's unless the density has a maximum there.", "The values leave out spin–orbit coupling."], "caution": "The crystal's structure or ground state is in some doubt; see the notes after the results.", "structure": {"cell": {"a": 4.181, "c": 14.682}, "sites": [["Ca", "1a", 0, 0, 0], ["Ca", "2c", 0, 0, 0.2737], ["Au", "2d", "1/3", "2/3", 0.137], ["Zn", "2d", "1/3", "2/3", 0.5616], ["P", "2d", "1/3", "2/3", 0.393], ["P", "2d", "1/3", "2/3", 0.8627]], "relaxed_in": "r²SCAN", "starting_structure": "a calculated one, made by putting other elements into a structure from the Materials Project or the Crystallography Open Database and relaxing it with the learned potential PET-OMat"}, "values": {"mean_charges_e": {"Ca": 1.47, "Au": -0.69, "Zn": 0.63, "P": -1.07}, "charges_of_unlike_sites_e": {"P1": -1.36, "P2": -0.78}, "mean_basin_volumes_Å3": {"Ca": 13.4, "Au": 24.7, "Zn": 14.9, "P": 25.7}}, "ground_state": {"method": "r²SCAN", "program": "our DFT code", "energy_above_hull_meV_per_atom": 21, "magnetic_order": "none"}, "notes_on_the_results": {"notes": ["The remaining notes are on the crystal's structure and ground state.", "The ground state's bands, in r²SCAN, touch or overlap only slightly, and that functional can close a real gap."]}, "run_times": {"this_property": ["Our DFT code, r²SCAN single point with Bader charges (11 atoms, 576 k-points): 29 s on 4 vCPUs (AMD EPYC)."]}}